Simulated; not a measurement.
{"formula": "Ca2RuPtN", "space_group": "P4/mmm", "property": "Bader charges", "method": {"name": "r²SCAN, with Bader's analysis of the density", "program": "our DFT code", "known_error": "In our tests on over 100 crystals, our DFT code's and VASP's mean charges of an element differed by 0.01 e in the median, and by about 0.3 e at most, in perchlorates, where our DFT code's match a calculation with all the electrons."}, "notes": ["A Bader charge is not an oxidation state: in a salt it's usually smaller, and in an alloy it also counts how the atoms share the space.", "Our own script averages the atoms' charges, and gives any maximum of the density on a bond between two like atoms of a non-metal or metalloid to those atoms.", "Electrons between the atoms, as in an electride, count as an atom's unless the density has a maximum there.", "The values leave out spin–orbit coupling."], "values": {"mean_charges_e": {"Ca": 1.4, "Ru": 0.06, "Pt": -1.44, "N": -1.42}, "mean_basin_volumes_Å3": {"Ca": 12.3, "Ru": 21.0, "Pt": 31.9, "N": 11.8}}, "structure": {"cell": {"a": 4.877, "c": 3.757}, "sites": [["Ca", "2e", 0, 0.5, 0.5], ["Ru", "1a", 0, 0, 0], ["Pt", "1c", 0.5, 0.5, 0], ["N", "1b", 0, 0, 0.5]], "relaxed_in": "r²SCAN", "starting_structure": "a calculated one from the Alexandria database"}, "ground_state": {"method": "r²SCAN", "program": "our DFT code", "energy_above_hull_meV_per_atom": 134, "magnetic_order": "none"}, "repeats": [{"of": "Bader's analysis", "report": ["The program critic2 divided VASP's r²SCAN density of our DFT code's structure among the atoms by Bader's method.", "Bader charges, in e, as each element's mean: Ca +1.39, Ru +0.05, Pt −1.43 and N −1.41."]}], "run_times": {"this_property": ["Our DFT code, r²SCAN single point with Bader charges (5 atoms, 882 k-points): 18 s on 4 vCPUs (Intel Xeon)."]}}